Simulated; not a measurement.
{"formula": "Pd3Pt3Al2", "space_group": "Pmmm", "property": "plasma frequency and Fermi velocity", "method": {"name": "r²SCAN", "program": "The DFT code and BoltzTraP2 26.3.1", "known_error": "In our tests on 28 metals, its plasma frequencies missed the measured ones by 13% in the median and were mostly too high, most of all in the magnets Fe and FeSn, at 1.7 and 2.6 times the measured."}, "notes": ["BoltzTraP2 interpolated the bands from 5355 irreducible k-points. The sums over the Fermi surface are at 300 K, without spin–orbit coupling. The plasma frequency is Drude's, unscreened. All electrons are taken to have one mean free path λ, which isn't calculated. Correlations that make electrons heavier are left out."], "values": {"plasma_frequency_eV": 4.84, "rms_fermi_velocity_1e5_m_per_s": 3.97, "resistivity_times_mean_free_path_1e-16_ohm_m2": 9.35, "lowest_plasma_frequency_eV": 4.56, "highest_plasma_frequency_eV": 5.08, "resistivity_times_mean_free_path_along_best_axis_1e-16_ohm_m2": 8.79, "resistivity_times_mean_free_path_along_worst_axis_1e-16_ohm_m2": 10.2}, "structure": {"cell": {"a": 3.884, "b": 3.91, "c": 7.692}, "sites": [["Pd", "1a", 0, 0, 0], ["Pd", "2s", 0.5, 0, 0.249], ["Pt", "1c", 0, 0, 0.5], ["Pt", "1f", 0.5, 0.5, 0], ["Pt", "1h", 0.5, 0.5, 0.5], ["Al", "2r", 0, 0.5, 0.2508]], "relaxed_in": "r²SCAN", "starting_structure": "a calculated one from the Alexandria database"}, "ground_state": {"method": "r²SCAN", "program": "dft", "energy_above_hull_meV_per_atom": 38, "magnetic_order": "none"}, "notes_on_the_results": {"notes": ["The plasma frequency is 5.08 eV along b, 4.88 along a and 4.56 along c, with a root mean square of 4.84. On their own k-mesh, these sums have 0.83 states per eV and atom at the Fermi level.", "The resistivity times λ is 8.79 × 10⁻¹⁶ Ω m² along b, 9.18 along a and 10.2 along c, with a harmonic mean of 9.35."]}, "run_times": {"this_property": ["r²SCAN single point with band energies (8 atoms, 392 k-points, bands at 117 k-points): 19 s on 4 vCPUs (AMD EPYC).", "r²SCAN single point with band energies, 13 runs (8 atoms, 392 k-points): from 9 s (bands at 300 k-points) to 18 s (bands at 1,071 k-points) on 16 vCPUs, summing to 2.9 min.", "BoltzTraP2, band interpolation and Boltzmann transport, 4 runs (8 atoms, 8 bands): from 5 s (117 irreducible k-points) to 25 s (1,956 irreducible k-points) on 4 vCPUs (AMD EPYC), summing to 45 s.", "BoltzTraP2, band interpolation and Boltzmann transport (8 atoms, 8 bands, 5,355 irreducible k-points): 97 s on 32 vCPUs (AMD EPYC).", "Together these used 1.7 vCPU-hours."]}}